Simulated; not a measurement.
{"formula": "Na3Mn2CrSe6", "space_group": "C2/m", "property": "Bader charges", "method": {"name": "r²SCAN, with Bader's analysis of the density", "program": "our DFT code", "known_error": "In our tests on over 100 crystals, our DFT code's and VASP's mean charges of an element differed by 0.01 e in the median, and by about 0.3 e at most, in perchlorates, where our DFT code's match a calculation with all the electrons."}, "notes": ["A Bader charge is not an oxidation state: in a salt it's usually smaller, and in an alloy it also counts how the atoms share the space.", "Our own script averages the atoms' charges, and gives any maximum of the density on a bond between two like atoms of a non-metal or metalloid to those atoms.", "Electrons between the atoms, as in an electride, count as an atom's unless the density has a maximum there.", "The remaining notes are on the crystal's structure and ground state.", "Without a U, r²SCAN can turn an insulating sulfide or selenide with moments into a metal, as r²SCAN did GaV₄S₈ in our tests, though most such metals had no gap in HSE06 either.", "r²SCAN can give a metal moments that are too large, or that the real one lacks, and can choose the wrong order."], "structure": {"cell": {"a": 6.555, "b": 11.356, "c": 7.169, "beta": 107.8}, "sites": [["Na", "2a", 0, 0, 0], ["Na", "4g", 0, 0.3308, 0], ["Mn", "4h", 0, 0.1663, 0.5], ["Cr", "2d", 0, 0.5, 0.5], ["Se", "4i", 0.2421, 0, 0.7055], ["Se", "8j", 0.2318, 0.3367, 0.7057]], "relaxed_in": "r²SCAN", "starting_structure": "a calculated one from the Alexandria database"}, "values": {"mean_charges_e": {"Na": 0.85, "Mn": 1.22, "Cr": 1.3, "Se": -1.05}, "mean_basin_volumes_Å3": {"Na": 9.5, "Mn": 11.4, "Cr": 10.7, "Se": 32.0}}, "ground_state": {"method": "r²SCAN", "program": "our DFT code", "energy_above_hull_meV_per_atom": 6, "magnetic_order": "ferromagnetic"}, "run_times": {"this_property": ["Our DFT code, r²SCAN single point with Bader charges (12 atoms, 8×8×8 k-mesh, spin-polarised): 2.4 min on 16 vCPUs (Intel Xeon)."]}}